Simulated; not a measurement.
{"formula": "K2Na3InCl6", "space_group": "C2/m", "property": "effective masses", "method": {"name": "r²SCAN+rVV10 without spin–orbit coupling or phonons, as the bare bands' conductivity masses, averaged over each edge's carriers at 300 K", "program": "The DFT code and BoltzTraP2 26.3.1", "known_error": "In our tests against HSE06 with spin–orbit coupling, r²SCAN's mean masses were 8% off for the electrons of 12 semiconductors and 13% off for the holes of nine, which were mostly too light."}, "notes": ["A carrier's mass is the harmonic mean over directions.", "The distance to the next band is the least at one k-point, among the states within 0.1 eV of the edge.", "Spin–orbit coupling on its heavy atoms can change the masses markedly.", "Values are capped at 50 mₑ. A heavier mass is only rough, and the interpolation's noise can make it far too light.", "Coordinates of k are in the reciprocal axes of the conventional cell.", "The remaining notes are on the crystal's structure and ground state.", "The gap of a halide in r²SCAN+rVV10 is typically 25 to 35% too narrow, by our tests."], "values": {"electron_mass_mₑ": 1.0, "electron_masses_by_direction_mₑ": {"along b": 0.63, "along c": 0.73, "normal to the bc plane": "over 50"}, "electron_density_of_states_mass_mₑ": 2.1, "effective_density_of_conduction_states_at_300_K_per_cm3": 7.6e+19, "conduction_bottom_at": "zone-boundary point k = (0.5, 0.5, 0)", "distance_to_the_next_conduction_band_eV": 1.0, "hole_mass_mₑ": 2.0, "hole_masses_by_direction_mₑ": {"at 14° from c": 1.0, "at 14° from the normal to the bc plane": 2.6, "along b": 5.6}, "hole_density_of_states_mass_mₑ": 3.3, "effective_density_of_valence_states_at_300_K_per_cm3": 1.5e+20, "valence_top_at": "near k = (1, 0.19, −0.5)", "distance_to_the_next_valence_band_eV": 1.77}, "structure": {"cell": {"a": 18.406, "b": 4.124, "c": 8.493, "beta": 105.6}, "sites": [["K", "4i", 0.3351, 0, 0.1723], ["Na", "2a", 0, 0, 0], ["Na", "4i", 0.3333, 0, 0.671], ["In", "2c", 0, 0, 0.5], ["Cl", "4i", 0.1613, 0, 0.0953], ["Cl", "4i", 0.1743, 0, 0.5637], ["Cl", "4i", 0.4918, 0, 0.7724]], "relaxed_in": "r²SCAN+rVV10", "starting_structure": "a calculated one from the Alexandria database"}, "ground_state": {"method": "r²SCAN+rVV10", "program": "dft", "energy_above_hull_meV_per_atom": 44, "magnetic_order": "none"}, "notes_on_the_results": {"notes": ["Electrons, whose edge lies at the zone-boundary point k = (0.5, 0.5, 0): 0.63 mₑ along b, 0.73 along c and 470 normal to the bc plane, with a harmonic mean of 1.01. Their density-of-states mass, with all bands and valleys, is 2.10 mₑ. At the edge's own wavevector, the next band lies 1.17 eV higher. Among the states within 0.1 eV of the edge, that vertical distance falls to about 1.00 eV."]}, "run_times": {"this_property": ["r²SCAN+rVV10 single point with band energies, 5 runs (12 atoms, 36 k-points): from 8 s (bands at 58 k-points) to 25 s (bands at 320 k-points) on 16 vCPUs (Intel Xeon), summing to 75 s.", "r²SCAN+rVV10 single point with band energies (12 atoms, 36 k-points, bands at 1 k-point): 15 s on 4 vCPUs (Intel Xeon).", "BoltzTraP2, band interpolation and Boltzmann transport (12 atoms, 2 bands, 575 irreducible k-points): 4 s on 4 vCPUs (AMD EPYC).", "Together these used 21 vCPU-minutes."]}}